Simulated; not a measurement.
{"formula": "Ag3Mg2RuO6", "space_group": "C2/m", "property": "band gap", "method": {"name": "HSE06, without phonons or spin–orbit coupling", "program": "dft", "known_error": "In our one test on a magnet of a 4d or 5d metal HSE06's gap was about 2 eV wider than the measured one, and in 44 magnetic insulators of 3d metals it missed by 0.7 eV on average."}, "notes": ["Whether the gap is direct is judged in the zone of the magnetic cell, which is twice as large as the crystal's primitive cell and folds its bands.", "The remaining notes are on the crystal's structure and ground state.", "r²SCAN can choose the wrong magnetic order, or give one to a crystal that really has none."], "caution": "The crystal's structure or ground state is in some doubt; see the notes after the results.", "structure": {"cell": {"a": 5.283, "b": 8.993, "c": 6.422, "beta": 113.26}, "sites": [["Ag", "2a", 0, 0, 0], ["Ag", "4g", 0, 0.3306, 0], ["Mg", "4h", 0, 0.3341, 0.5], ["Ru", "2c", 0, 0, 0.5], ["O", "4i", 0.4003, 0, 0.6832], ["O", "8j", 0.0752, 0.1587, 0.3218]], "relaxed_in": "r²SCAN", "starting_structure": "a calculated one from the Alexandria database"}, "values": {"band_gap_eV": 1.87, "gap_type": "indirect", "least_direct_gap_eV": 1.93}, "ground_state": {"method": "r²SCAN", "program": "dft", "energy_above_hull_meV_per_atom": 24, "band_gap_eV": 0.83, "magnetic_order": "antiferromagnetic"}, "notes_on_the_results": {"notes": ["The remaining notes are on the crystal's structure and ground state.", "Started from a learned potential's guess instead, DFT relaxes the crystal into another form, with space group C2/m and 12.48 Å³ per atom, which is 98 meV per atom lower, and which the energy above the hull doesn't count.", "The ground state leaves out spin–orbit coupling, which is strong on Ru, and can change or remove the moments, and with them the order and any gap."]}, "run_times": {"this_property": ["HSE06 single point with band energies (24 atoms, 36 k-points, bands at 4 k-points, spin-polarised): 92 s on 16 vCPUs (AMD EPYC)."]}}